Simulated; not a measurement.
{"material": "amorphous B₆₉Mg₂₁Si₁₀ oxide", "nominal_atomic_percent": {"B": 28.22, "Mg": 8.59, "O": 59.1, "Si": 4.09}, "how_its_cells_were_made": "The learned potential PET-MAD-S 1.6 cooled 6 melts of about 99 atoms (starting temperature 2800 to 3400 K) at 77 to 94 K/ps, with its pressure corrected to DFT's, to 45% of their starting temperature, and then to 300 K in a few ps. VASP, in r²SCAN+rVV10 without spin, then relaxed each glass's atoms and volume at 0 K. Springs kept the hot anions from pairing. So fast a quench leaves more disorder than a real glass has, and the composition may really crystallise or unmix.", "caution": "Some of these results are doubtful; see the notes after them.", "cell": "Number 3 of 6. One cell's values scatter about the glass's.", "atoms_in_the_cell": {"B": 28, "Mg": 9, "O": 59, "Si": 4}, "structure": {"method": "A learned potential's quench, last relaxed in r²SCAN+rVV10 by our DFT code.", "cubic_cell_side_angstrom": 10.355, "positions_angstrom": {"B": [[5.13, 9.97, 10.32], [8.92, 4.99, 10.15], [8.48, 3.22, 8.47], [5.64, 5.79, 4.81], [0.7, 8.1, 4.32], [7.66, 4.39, 1.14], [3.74, 0.99, 9.18], [6.94, 2.51, 2.46], [0.46, 9.91, 7.98], [9.98, 7.09, 9.61], [6.37, 8.71, 7.09], [8.64, 8.39, 7.99], [10.17, 5.92, 3.25], [0.15, 0.08, 4.25], [7.16, 8.61, 2.31], [9.56, 6.3, 6.77], [0.11, 2.74, 7.11], [6.66, 8.32, 4.68], [10.13, 0.62, 10.16], [9.23, 2.08, 5.06], [3.69, 9.64, 2.89], [6.11, 3.44, 8.43], [1.55, 4.2, 2.78], [4.7, 4.96, 7.18], [3.81, 4.55, 3.61], [1.37, 7.04, 7.96], [5.07, 5.2, 9.59], [1.93, 9.67, 5.77]], "Mg": [[6.97, 0.54, 4.65], [7.05, 7.51, 0.02], [9.91, 2.43, 2.24], [3.65, 7.6, 6.09], [5.68, 2.99, 5.16], [2.6, 1.9, 4.14], [4.22, 7.54, 8.93], [8.18, 0.72, 7.68], [4.75, 6.78, 2.04]], "O": [[1.42, 2.88, 2.94], [7.9, 9.34, 1.39], [8.71, 0.54, 9.8], [9.54, 9.49, 7.6], [0.54, 6.34, 7.09], [2.72, 4.91, 2.84], [3.88, 0.26, 10.31], [5.68, 3.8, 7.18], [4.67, 5.99, 0.24], [5.46, 1.1, 5.79], [5.16, 8.23, 7.26], [0.65, 0.19, 9.18], [5.56, 3.9, 9.59], [8.91, 3.87, 0.81], [4.74, 5.75, 5.96], [0.09, 1.06, 0.99], [7.02, 9.13, 3.59], [5.31, 8.65, 10.15], [0.35, 4.88, 2.57], [6.72, 4.78, 4.88], [3.12, 2.2, 9.04], [7.57, 5.52, 0.34], [5.07, 5.81, 8.33], [7.85, 1.69, 1.75], [6.84, 9.08, 5.81], [1.16, 3.29, 7.74], [6.17, 7.12, 4.62], [0.8, 7.58, 9.11], [9.97, 5.92, 10.27], [8.81, 3.29, 4.23], [4.41, 0.45, 8.09], [3.4, 4.4, 7.43], [8.82, 7.82, 9.37], [8.66, 7.29, 7.06], [0.06, 2.48, 5.81], [2.67, 7.25, 7.75], [8.74, 4.49, 8.81], [10.18, 9.12, 3.99], [3.93, 3.42, 4.32], [9.4, 2.36, 7.95], [3.41, 9.74, 5.8], [6.17, 0.5, 0.19], [1.48, 9.89, 7.12], [6.78, 3.82, 2.0], [9.66, 1.1, 3.95], [3.85, 8.41, 2.68], [3.58, 0.51, 3.14], [6.36, 2.04, 3.53], [1.37, 0.33, 4.85], [7.22, 2.6, 8.51], [8.82, 5.87, 3.56], [1.71, 8.31, 5.23], [9.13, 5.2, 6.05], [4.79, 5.55, 3.61], [6.59, 7.48, 1.93], [7.29, 9.03, 8.07], [3.05, 1.93, 6.41], [8.19, 1.48, 5.81], [0.63, 6.89, 3.73]], "Si": [[2.73, 2.99, 7.65], [8.35, 4.78, 4.69], [4.13, 0.67, 6.52], [7.69, 0.45, 0.71]]}}, "density": {"method": "The volume that VASP's r²SCAN+rVV10 gave after the learned potential's quench.", "known_error": "It was 4% from the measured density (root mean square) in 45 oxide glasses and dense films.", "g_per_cm3": 2.36}, "thermal_conductivity": {"method": "Calculated by the harmonic theory of Allen and Feldman, in r²SCAN+rVV10 without spin, by our plane-wave PAW DFT code. That relaxed the cell's atoms again at its volume, to 0.003 eV/Å, and found its force constants by perturbation theory, at 500 eV and Γ. They were interpolated to 4×4×4 wavevectors, with the long-ranged forces of the Born charges. A mode's diffusivity sums its couplings to the others by the heat flux, and we gave that sum's delta function a Gaussian's standard deviation of 1.8 meV, which is four spacings of the lower half of the modes. The modes have Bose–Einstein statistics, and the structure is frozen at every temperature. Anharmonicity, the long free paths of sound waves, any electrons' heat and a film's interfaces are left out.", "known_error": "It usually reads low, and it failed its check on films. For about 55 bulk oxide glasses at room temperature, it gave a median 0.8 of the measured value, and 0.65 to 1.1 for eight in ten. About a quarter of those were measured as diffusivities, which we multiplied by our own heat capacities. For 19 oxide and nitride films the median was 0.8 too, but that range was 0.5 to 1.6, and it predicted the changes between one laboratory's films no better than assuming none. In–Zn and In–Ga–Zn oxides read 0.45 to 0.75, and no oxide of Hf or Zr could be checked. Other temperatures are nearly unchecked, and the cold values can be much lower still, as Si₃N₄'s was at 100 K.", "at_300_k_w_per_m_k": 0.797, "along_x_y_and_z_at_300_k_w_per_m_k": [0.828, 0.924, 0.641], "by_temperature_w_per_m_k": {"100 K": 0.391, "150 K": 0.544, "200 K": 0.653, "250 K": 0.734, "300 K": 0.797, "400 K": 0.89, "500 K": 0.954, "600 K": 0.999}}, "dielectric_response": {"method": "Perturbation theory in r²SCAN+rVV10 by our DFT code, on a shifted 2×2×2 mesh, with the ions' part from the harmonic modes at Γ. One soft mode can dominate that part in a cell.", "known_error": "These weren't themselves checked against measurements. In 356 oxide cells both constants were a median 2% above those of a method in VASP, whose static constant erred by about 25% against measured oxides. That one was 1.6 to 1.8 times too high for five of nine films with much La or Zr, and only 0.4 to 0.6 of the four highest measured constants, those of Nb₂O₅, SrTa₂O₆, LaLuO₃ and a bismuth borate.", "electronic_dielectric_constant": 2.4, "static_dielectric_constant": 5.3, "mean_born_charges_e": {"B": 2.17, "Mg": 2.13, "O": -1.57, "Si": 3.19}}, "notes_on_the_results": {"caution": ["In this cell, as last relaxed in r²SCAN+rVV10 by our DFT code, boron has only two neighbours within 2 Å at 1 of 28 sites. The learned potential's fast quench often leaves such atoms, which a real glass needn't have. In r²SCAN+rVV10, cells with them typically have a harmonic mode at 1,800 to 2,100 cm⁻¹, which cells without them lack."]}, "run_times": ["r²SCAN+rVV10 relaxation, perturbation theory with a field and Allen–Feldman sums in our DFT code (100 atoms): 298 s on 16 vCPUs (AMD EPYC)."]}